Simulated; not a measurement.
{"molecule": "TaF2Cl2", "what": "The cross section and rate for the ionisation of dichlorodifluorotantalum by electrons, with its polarisability, in the gas", "formula": "Cl2F2Ta", "about": "Each species is calculated as one molecule in vacuum, in its lowest form found. Molecules are chosen to fill series, and some have never been made.", "series": ["The ions of MF2Cl2, in the gas", "The ions of TaCl2X2, in the gas", "The ions of TaFₙCl2, in the gas", "The ions of TaF₄₋ₙClₙ, in the gas", "The ions of TaF2Clₙ, in the gas"], "method": {"structure": "The lowest form found of the neutral, a doublet, from starts that the learned potential OrbMol-v2 proposed. It was relaxed in ωB97X-D3(BJ), in PySCF.", "cross_section": "The binary-encounter-Bethe (BEB) model of Kim and Rudd (Phys. Rev. A 50, 3954), a formula with no fitted constant, on the binding and kinetic energies of Hartree–Fock orbitals from PySCF 2.15.1. Those are in def2-TZVP. The level with the largest share (96%) of the orbital that ωB97X-D3(BJ)'s ion lacks is moved to ωB97M-V's vertical ionisation energy, as is any that lies above that, and the others keep Hartree–Fock's energies, which are often too deep. The rates depend strongly on those levels, so they're rougher than the peak. It's the total over all the ions that a collision gives, but leaves out excitation followed by autoionisation. Orbitals of like energies are listed together. Atoms beyond Ne have that basis uncontracted, and SBKJC core potentials, after Huo and Kim (Chem. Phys. Lett. 319, 576). Ionisation from those cores is left out.", "on_G₀W₀'s_levels": "The same sum, on ωB97X-D3(BJ)'s orbitals in that basis, with their binding energies from PySCF's G₀W₀ (density-fitted, by analytic continuation), and with no level moved. Each estimates a band of the photoelectron spectrum, without spin–orbit coupling, though beyond about 20 eV a real band often breaks up into satellites. Levels that DFT puts deeper than 40 eV only keep DFT's energies, and are marked so. A level's make-up is Löwdin's, in the free atoms' orbitals. Each spin has levels of its own, which only roughly stand for the ion's multiplets.", "dipole_and_polarisability": "ωB97M-V without its VV10 term, in PySCF, with all electrons in x2c-TZVPPall and diffuse functions. The polarisability is the electronic part alone, from the dipole in small static fields."}, "checks_against_measurements": ["On 1 measured peak cross section of a transition metal's compound, BEB on Hartree–Fock's levels is off by 0.30 Å² (2.0%), but that is too few to judge. BEB on G₀W₀'s levels is off by 9.7%.", "The rates, and the cross sections away from the peak, aren't checked.", "On 23 measured first photoelectron bands of transition metals' compounds (mostly closed shells), G₀W₀ is off by a mean of 0.25 eV (2.6%) and at most 0.7 eV, which passes the limit of 5% that was set beforehand. Their deeper levels aren't checked.", "On 16 measured polarisabilities (of hydrides, halides, three metallocenes and OsO4), ωB97M-V is off by a mean of 0.31 Å³ (3.6%), which passes the limit of 6% that was set beforehand, as do its trends. It had no case like this one, so this counts as unchecked."], "vertical_ionisation_energy_eV": {"ωB97M-V": 8.34, "PBE0-D3(BJ)": 8.25, "r²SCAN-D4": 8.12, "B2GP-PLYP-D3(BJ)": 8.13, "CCSD(T)": 8.18}, "Hartree–Fock_orbitals_[binding_eV,kinetic_eV,electrons]": [[10.1, 44.3, 1, "moved to the ionisation energy"], [13.4, 23.7, 3], [13.5, 25.6, 3], [13.6, 22.2, 1], [14.6, 26.4, 3], [15.6, 25.2, 2], [18.1, 82.6, 5], [18.7, 76.7, 3], [19.0, 79.5, 2], [19.9, 79.4, 2], [29.9, 15.8, 4], [42.2, 106.6, 2], [43.1, 104.8, 2], [51.6, 47.1, 2], [53.4, 47.2, 4], [91.4, 36.0, 2], [715.9, 1013.4, 4]], "BEB_cross_section_Å²": {"10 eV": 0.139, "12 eV": 0.302, "15 eV": 0.93, "20 eV": 3.16, "30 eV": 6.82, "50 eV": 10.1, "70 eV": 11.1, "100 eV": 11.1, "200 eV": 9.26, "500 eV": 5.68, "1000 eV": 3.51}, "its_peak": {"eV": 85, "Å²": 11.2}, "BEB_rate_coefficient_for_Maxwellian_electrons_m³_per_s": {"kT = 2 eV": {"value": 2.1e-16, "with_the_methods'_highest_and_lowest_ionisation_energies": [2.1e-16, 2.3e-16]}, "kT = 3 eV": {"value": 1.6e-15, "with_the_methods'_highest_and_lowest_ionisation_energies": [1.6e-15, 1.7e-15]}, "kT = 5 eV": {"value": 1.2e-14, "with_the_methods'_highest_and_lowest_ionisation_energies": [1.2e-14, 1.2e-14]}, "kT = 10 eV": {"value": 6.7e-14, "with_the_methods'_highest_and_lowest_ionisation_energies": [6.7e-14, 6.8e-14]}}, "on_G₀W₀'s_levels": {"G₀W₀_levels_[binding_eV,kinetic_eV,electrons,make-up]": [[8.2, 44.4, 1, "62% Ta 5d"], [12.6, 25.7, 4, "94% Cl 3p"], [12.7, 29.5, 2, "86% Cl 3p"], [12.8, 22.6, 1, "91% Cl 3p"], [13.2, 24.3, 1, "81% Cl 3p"], [13.7, 27.8, 2, "82% Cl 3p"], [14.5, 25.3, 2, "76% Cl 3p"], [15.7, 82.9, 5, "95% F 2p"], [16.0, 79.7, 1, "91% F 2p"], [16.4, 74.2, 3, "80% F 2p"], [16.5, 79.5, 1, "83% F 2p"], [17.4, 80.0, 2, "84% F 2p"], [25.2, 15.8, 4, "90% Cl 3s"], [36.1, 109.3, 2, "91% F 2s"], [36.9, 106.2, 2, "87% F 2s"], [47.0, 46.6, 2, "98% Ta 5p", "DFT's"], [47.9, 46.6, 4, "96% Ta 5p", "DFT's"], [81.9, 36.5, 2, "98% Ta 5s", "DFT's"], [674.4, 1012.9, 4, "100% F 1s", "DFT's"]], "BEB_cross_section_Å²": {"10 eV": 0.162, "12 eV": 0.332, "15 eV": 1.41, "20 eV": 4.3, "30 eV": 8.46, "50 eV": 12.0, "70 eV": 13.0, "100 eV": 12.9, "200 eV": 10.6, "500 eV": 6.44, "1000 eV": 3.96}, "its_peak": {"eV": 81, "Å²": 13.1}, "BEB_rate_coefficient_for_Maxwellian_electrons_m³_per_s": {"kT = 2 eV": 2.8e-16, "kT = 3 eV": 2.2e-15, "kT = 5 eV": 1.5e-14, "kT = 10 eV": 8.4e-14}, "agreement": "Its first level, at 8.15 eV, is 2% below ωB97M-V's vertical ionisation energy without its spin–orbit shift. Its peak is 17% above that on Hartree–Fock's levels, and its rate at kT = 3 eV is 35% above theirs."}, "in_ωB97M-V": {"dipole_moment_D": 0.39, "mean_polarisability_Å³": 10.3}, "atoms_in_ωB97X-D3(BJ)_Å": "Ta 0.000 0.000 0.000; F 0.384 -1.761 0.482; F -0.046 0.945 -1.609; Cl 1.726 1.078 1.037; Cl -2.208 0.093 0.578", "run_times": ["ωB97X-D3(BJ) relaxations of a neutral species, with its vibrations, and its single points in four functionals and with spin–orbit coupling, and its ions at that structure, its Hartree–Fock orbitals and its dipole in small fields, in PySCF (5 atoms): 802 s on 8 vCPUs (AMD EPYC).", "ωB97X-D3(BJ) single points of a neutral and its cation, with the neutral's Hartree–Fock orbitals and G0W0 levels, in PySCF (5 atoms): 84 s on 4 vCPUs (AMD EPYC)."]}